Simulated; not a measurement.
{"formula": "AgNiIrF6", "space_group": "P-31c", "property": "phonon spectrum", "method": {"name": "harmonic phonons by finite displacements in r²SCAN+U", "program": "The DFT code for the forces and phonopy 4.13 for the interpolation, with our own scripts for the force constants and sums", "known_error": "In our tests of r²SCAN on magnetic insulators, mostly with a U, the highest optical frequency at Γ, without any longitudinal shift, was typically 1% from the measured one and at worst 35% (17 crystals), and the entropy, which lacks the spins' part, up to 22% too low (4)."}, "notes": ["The force constants are from frozen waves at 4 distinct wavevectors, on a superlattice that is at least 10 Å across.", "The LO–TO splitting is from Born charges and ε∞ found by perturbation theory with PBEsol+U, on the crystal as relaxed in PBEsol+U, with a U of 6.2 eV on Ni, so the longitudinal modes and the highest frequency are less sure than the rest.", "The sums over the modes are given whether or not the crystal survives to each temperature, and leave out anharmonicity, thermal expansion and the spins' part.", "An instability between the calculated wavevectors could be missed, as could a weak one to a uniform strain.", "The Debye temperature is that of a Debye spectrum with the same mean frequency, and can lie far from the usual one, which rests on the sound waves.", "The dispersion's lines are in the reciprocal axes of the conventional cell, and run from Γ up to the wave that doubles the primitive cell. A point with * is interpolated, which is least sure for the lowest branches, and can make a real mode imaginary. At ζ = 0 the longitudinal modes have their shift for that direction.", "The values leave out spin–orbit coupling.", "The remaining notes are on the crystal's structure and ground state.", "In our tests on five chlorides and bromides, the gap in r²SCAN with a U was up to 1.5 eV too narrow. We have tested no fluoride, whose gap may be several eV too narrow.", "With spin–orbit coupling a gap in r²SCAN+U is usually too narrow, so it needn't be nearer the real one than the gap without.", "r²SCAN+U can choose the wrong magnetic order, or give one to a crystal that really has none."], "caution": "The crystal's structure or ground state is in some doubt; see the notes after the results.", "values": {"has_imaginary_modes": false, "highest_frequency_cm-1": 529, "optical_frequencies_at_gamma_cm-1": [41, 41, 58, 75, 75, 89, 90, 90, 113, 154, 155, 155, 158, 158, 159, 181, 183, 191, 191, 194, 194, 206, 209, 226, 226, 228, 228, 308, 308, 316, 316, 348, 354, 386, 386, 392, 392, 419, 420, 461, 461, 468, 468, 481, 492, 492, 497, 497, 525, 525, 528], "frequencies_at_zone_boundary_cm-1": {"A": [26, 26, 26, 26, 42, 42, 84, 84, 84, 84, 107, 107, 156, 156, 156, 156, 157, 157, 183, 183, 193, 193, 193, 193, 208, 208, 227, 227, 227, 227, 312, 312, 312, 312, 354, 354, 389, 389, 389, 389, 419, 419, 464, 464, 464, 464, 495, 495, 495, 495, 525, 525, 527, 527], "M": [39, 40, 44, 56, 66, 75, 76, 78, 79, 84, 94, 106, 113, 121, 138, 141, 155, 168, 171, 176, 178, 179, 194, 198, 202, 204, 230, 236, 247, 249, 315, 316, 318, 322, 358, 359, 389, 391, 396, 404, 412, 415, 463, 472, 474, 476, 494, 496, 501, 503, 506, 517, 526, 527], "L": [41, 41, 54, 54, 62, 62, 77, 77, 87, 87, 98, 98, 118, 118, 140, 140, 162, 162, 174, 174, 177, 177, 196, 196, 203, 203, 233, 233, 248, 248, 315, 315, 321, 321, 358, 358, 389, 389, 401, 401, 414, 414, 468, 468, 473, 473, 497, 497, 502, 502, 512, 512, 526, 526]}, "dispersion_cm-1": {"(ζ, 0, 0)": {"ζ = 0": [0, 0, 0, 41, 41, 58, 75, 75, 89, 90, 99, 113, 154, 155, 155, 158, 158, 159, 181, 183, 191, 192, 194, 194, 206, 209, 226, 226, 228, 231, 308, 308, 316, 316, 348, 354, 386, 386, 392, 415, 419, 420, 461, 461, 468, 481, 492, 492, 497, 497, 522, 525, 525, 528], "ζ = 1/4*": [26, 34, 40, 44, 62, 70, 78, 79, 81, 90, 95, 115, 120, 122, 150, 153, 161, 163, 171, 175, 189, 189, 200, 202, 202, 204, 227, 230, 237, 238, 311, 314, 316, 319, 352, 357, 388, 392, 396, 406, 415, 419, 465, 469, 473, 481, 484, 494, 497, 499, 519, 521, 524, 529], "ζ = 1/2": [39, 40, 44, 56, 66, 75, 76, 78, 79, 84, 94, 106, 113, 121, 138, 141, 155, 168, 171, 176, 178, 179, 194, 198, 202, 204, 230, 236, 247, 249, 315, 316, 318, 322, 358, 359, 389, 391, 396, 404, 412, 415, 463, 472, 474, 476, 494, 496, 501, 503, 506, 517, 526, 527]}, "(ζ, ζ, 0)": {"ζ = 0": [0, 0, 0, 41, 41, 58, 75, 75, 89, 90, 99, 113, 154, 155, 155, 158, 158, 159, 181, 183, 191, 192, 194, 194, 206, 209, 226, 226, 228, 231, 308, 308, 316, 316, 348, 354, 386, 386, 392, 415, 419, 420, 461, 461, 468, 481, 492, 492, 497, 497, 522, 525, 525, 528], "ζ = 1/3*": [53, 53, 61, 61, 68, 68, 75, 75, 80, 80, 87, 98, 125, 125, 138, 138, 140, 140, 175, 179, 181, 181, 194, 194, 214, 214, 227, 227, 246, 249, 313, 313, 328, 332, 356, 356, 392, 395, 395, 395, 409, 409, 466, 466, 481, 486, 488, 488, 504, 507, 507, 512, 527, 527], "ζ = 1/2": [39, 40, 44, 56, 66, 75, 76, 78, 79, 84, 94, 106, 113, 121, 138, 141, 155, 168, 171, 176, 178, 179, 194, 198, 202, 204, 230, 236, 247, 249, 315, 316, 318, 322, 358, 359, 389, 391, 396, 404, 412, 415, 463, 472, 474, 476, 494, 496, 501, 503, 506, 517, 526, 527]}, "(0, 0, ζ)": {"ζ = 0": [0, 0, 0, 41, 41, 58, 75, 75, 90, 90, 103, 113, 154, 155, 155, 158, 158, 159, 181, 186, 191, 191, 194, 194, 206, 209, 226, 226, 228, 228, 308, 308, 316, 316, 353, 354, 386, 386, 392, 392, 419, 420, 461, 461, 468, 468, 492, 492, 497, 497, 521, 525, 525, 528], "ζ = 1/4*": [13, 13, 23, 36, 36, 54, 78, 78, 88, 88, 104, 111, 155, 155, 155, 158, 158, 158, 182, 185, 191, 191, 194, 194, 207, 209, 226, 226, 228, 228, 309, 309, 315, 315, 354, 354, 387, 387, 391, 391, 419, 420, 462, 462, 467, 467, 493, 493, 497, 497, 523, 525, 525, 528], "ζ = 1/2": [26, 26, 26, 26, 42, 42, 84, 84, 84, 84, 107, 107, 156, 156, 156, 156, 157, 157, 183, 183, 193, 193, 193, 193, 208, 208, 227, 227, 227, 227, 312, 312, 312, 312, 354, 354, 389, 389, 389, 389, 419, 419, 464, 464, 464, 464, 495, 495, 495, 495, 525, 525, 527, 527]}}, "density_of_states": {"bin_width_cm-1": 40, "percent_of_modes": [3, 11, 10, 6, 12, 10, 3, 5, 6, 6, 6, 7, 11, 4]}, "mean_frequency_cm-1": 268, "mean_frequency_by_element_cm-1": {"Ag": 87, "Ni": 229, "Ir": 174, "F": 321}, "debye_temperature_of_the_mean_frequency_K": 515, "widest_gap_cm-1": 58, "branch_groups": [{"branches": 26, "range_cm-1": [0, 215], "kinetic_energy_percent": {"F": 49, "Ag": 23, "Ir": 17, "Ni": 11}}, {"branches": 4, "range_cm-1": [224, 250], "kinetic_energy_percent": {"F": 53, "Ni": 35, "Ir": 11}}, {"branches": 4, "range_cm-1": [308, 335], "kinetic_energy_percent": {"F": 97}}, {"branches": 2, "range_cm-1": [348, 359], "kinetic_energy_percent": {"F": 75, "Ni": 25}}, {"branches": 6, "range_cm-1": [386, 420], "kinetic_energy_percent": {"F": 82, "Ni": 17}}, {"branches": 12, "range_cm-1": [461, 529], "kinetic_energy_percent": {"F": 90}}], "zero_point_energy_meV_per_atom": 49.9, "vibrational_free_energy_meV_per_atom": {"50 K": 49, "100 K": 46, "200 K": 31, "298 K": 8, "600 K": -103, "1000 K": -307}, "vibrational_entropy_J_per_K_mol_atoms": {"50 K": 3.4, "100 K": 8.9, "200 K": 18.9, "298 K": 26.8, "600 K": 42.6, "1000 K": 55.0}, "isochoric_heat_capacity_J_per_K_mol_atoms": {"50 K": 5.4, "100 K": 10.9, "200 K": 17.9, "298 K": 21.1, "600 K": 23.8, "1000 K": 24.5}, "isochoric_specific_heat_at_298_K_J_per_g_K": 0.401, "mean_on_site_force_constant_N_per_m": {"Ag": 56, "Ni": 227, "Ir": 624, "F": 140}, "rms_displacement_along_one_axis_at_298_K_Å": {"Ag": 0.12, "Ni": 0.108, "Ir": 0.099, "F": 0.135}, "rms_displacement_along_one_axis_at_0_K_Å": {"Ag": 0.045, "Ni": 0.044, "Ir": 0.033, "F": 0.065}, "rms_displacement_by_axis_at_298_K_Å": {"Ag": {"c": 0.105, "perpendicular to c": 0.126}, "Ni": {"c": 0.129, "perpendicular to c": 0.096}, "Ir": {"c": 0.115, "perpendicular to c": 0.09}, "F": {"c": 0.151, "perpendicular to c": 0.126}}}, "structure": {"cell": {"a": 5.334, "c": 10.361}, "sites": [["Ag", "2b", 0, 0, 0], ["Ni", "2c", "1/3", "2/3", 0.25], ["Ir", "2d", "2/3", "1/3", 0.25], ["F", "12i", -0.0001, 0.3557, 0.6482]], "relaxed_in": "r²SCAN+U (U = 2.4 eV on Ni)", "starting_structure": "a calculated one from the Alexandria database"}, "ground_state": {"method": "r²SCAN+U", "program": "dft", "energy_above_hull_meV_per_atom": 51, "magnetic_order": "antiferromagnetic", "kind_of_order_is_decided_in_this_method": false}, "notes_on_the_results": {"notes": ["The optical frequencies at Γ are without the shift of the longitudinal modes, which takes none above the highest.", "The zone's boundary is listed only where a wave doubles the cell. The softest mode there has 44% of its kinetic energy on Ir, 26% on F, 17% on Ag and 13% on Ni, and moves the atoms mostly perpendicular to c.", "The forces are those of its calculated antiferromagnetic order at 0 K.", "The remaining notes are on the crystal's structure and ground state.", "The magnetic order is undecided, since the lowest states are too close to rank with confidence.", "The gap depends on the order: in r²SCAN+U and on the same k-points, another state, with a net moment of 2.0 μB per formula unit, has a gap that is 0.05 eV narrower."]}, "run_times": {"this_property": ["r²SCAN+U single point, 48 runs (spin-polarised): from 22 s (18 atoms, 144 k-points) to 3.0 min (36 atoms, 72 k-points) on 16 vCPUs (AMD EPYC), summing to 97 min.", "PBEsol+U single point, 2 runs (18 atoms, spin-polarised): 19 s (48 k-points) and 31 s (196 k-points) on 4 vCPUs (AMD EPYC).", "PBEsol+U relaxation (18 atoms, 48 k-points, spin-polarised, 5 steps): 27 s on 4 vCPUs (AMD EPYC).", "PBEsol+U single point with band energies (18 atoms, 196 k-points, bands at 35 k-points, spin-polarised): 21 s on 16 vCPUs (AMD EPYC).", "PBEsol+U single point with band energies (18 atoms, 196 k-points, bands at 3 k-points, spin-polarised): 36 s on 4 vCPUs (AMD EPYC).", "PBEsol+U DFPT permittivity and Born charges with their ground state (18 atoms, 75 k-points, further k-points of its own for the field's response, spin-polarised): 57 s on 16 vCPUs (AMD EPYC).", "phonopy, phonon spectrum and thermal properties from given force constants (18 atoms): 11 s on 4 vCPUs (Intel Xeon).", "phonopy, phonon density of states from given force constants (18 atoms): 5 s on 4 vCPUs (Intel Xeon).", "phonopy, phonon dispersion from given force constants (18 atoms): 1 s on 4 vCPUs (Intel Xeon).", "Together these used 26 vCPU-hours."]}}